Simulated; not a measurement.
{"formula": "NaSbS2", "space_group": "C2/c", "property": "dielectric response", "method": {"name": "r²SCAN perturbation theory, at 0 K", "program": "dft", "known_error": "In our tests against measurements, in r²SCAN, electronic permittivities of main-group and closed-shell compounds were typically 4% too high (65 crystals), and static ones from 20 to 40 were 16% off (20, mostly measured at room temperature)."}, "notes": ["In our tests on crystals that have gaps under 1.5 eV and no Pb or Bi, the electronic permittivity was up to 40% off.", "The indices and the reflectance, at normal incidence, hold well below the gap and above the vibrations, and the polarisability is by Clausius and Mossotti's relation. A single permittivity is a mean over directions, and the single index and the reflectance follow from the mean electronic permittivity. The principal indices are listed lowest first, and the birefringence is their spread.", "Tensors have x along a and y in the plane of a and b, and a Born tensor is that of the atom at its site's listed position, with a row for each direction of the field.", "The listed frequencies are harmonic, at Γ and transverse, with each degenerate set given once. Stability away from Γ wasn't calculated.", "The values leave out spin–orbit coupling.", "The remaining notes are on the crystal's structure and ground state.", "The gap in r²SCAN is typically 20 to 30% too narrow, by our tests."], "caution": "Some of these results are doubtful; see the notes after them.", "values": {"static_permittivity": 24.0, "electronic_permittivity": 6.84, "ionic_permittivity": 17.2, "refractive_index": 2.62, "principal_refractive_indices": [2.397, 2.432, 2.979], "birefringence": 0.583, "reflectance_below_the_gap": 0.2, "electronic_polarisability_Å3_per_formula_unit": 15.4, "static_permittivity_tensor": [[17.0, 0, -16.2], [0, 8.52, 0], [-16.2, 0, 46.5]], "electronic_permittivity_tensor": [[7.21, 0, -1.47], [0, 5.74, 0], [-1.47, 0, 7.58]], "born_charges_e": [{"site": "Na", "mean": 1.25, "tensor": [[1.12, 0, 0.14], [0, 1.18, 0], [0.15, 0, 1.44]]}, {"site": "Sb", "mean": 3.28, "tensor": [[3.25, 0, -1.5], [0, 1.96, 0], [-1.63, 0, 4.63]]}, {"site": "S", "mean": -2.26, "tensor": [[-2.18, 1.23, 0.68], [0.64, -1.57, 0.03], [0.74, -0.55, -3.03]]}], "infrared_active_frequencies_cm-1": [78, 124, 128, 144, 165, 192, 211, 281, 317], "permittivity_that_each_adds": [7.52, 0.33, 5.64, 1.82, 0.47, 0.16, 0.17, 0.8, 0.27], "other_optical_frequencies_cm-1": [56, 80, 95, 111, 121, 147, 166, 186, 207, 224, 284, 310], "highest_polar_longitudinal_frequency_cm-1": 342}, "structure": {"cell": {"a": 8.285, "b": 8.328, "c": 6.863, "beta": 124.58}, "sites": [["Na", "4e", 0, 0.1343, 0.25], ["Sb", "4e", 0, 0.6015, 0.25], ["S", "8f", 0.2213, 0.4114, 0.2407]], "relaxed_in": "r²SCAN", "starting_structure": "a measured one from the Crystallography Open Database"}, "ground_state": {"method": "r²SCAN", "program": "dft", "energy_above_hull_meV_per_atom": 0, "magnetic_order": "none"}, "notes_on_the_results": {"notes": ["The k-mesh may be coarse for the vibrations. It wasn't refined further, since a small error in their forces would change the static permittivity by under 4%.", "The least direct gap is only 1.25 eV in r²SCAN, whose gaps are usually too narrow, so the electronic permittivity and the figures that grow with it may be too large. In our tests r²SCAN's ε∞ was 7% above measurement in GaAs, but 29% in Cu₂O, whose band edge has d states.", "Of the 17.2 that the ions add to the mean permittivity, 7.52 comes from the vibration at 78 cm⁻¹ (kinetic energy 47% S, 31% Sb and 22% Na), 5.64 from that at 128 cm⁻¹ (54% S, 26% Sb and 21% Na) and 1.82 from that at 144 cm⁻¹ (83% Na and 15% S). The polar vibrations' mean frequency, weighted by what each adds and taken over inverse squares, is 100 cm⁻¹.", "The lowest optical vibration's kinetic energy is 89% Sb, and the highest one's 81% S and 18% Sb.", "The structure's symmetry forbids piezoelectricity.", "The remaining notes are on the crystal's structure and ground state.", "The crystal's relaxation began in space group P-1 with 8 atoms in the primitive cell, and ended within 0.03 Å of the higher symmetry of space group C2/c."]}, "run_times": {"this_property": ["r²SCAN DFPT Γ-point phonons, permittivity and Born charges with their ground state (8 atoms, 150 k-points, 448-point k-mesh for the density and further k-points of its own for the field's response): 2.0 min on 16 vCPUs (AMD EPYC)."]}}